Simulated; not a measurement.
{"formula": "CsErSiS4", "space_group": "P2_12_12_1", "property": "phonon spectrum", "method": {"name": "harmonic phonons by finite displacements in r²SCAN+rVV10", "program": "Our DFT code for the forces and phonopy 4.13 for the interpolation, with our own scripts for the force constants and sums", "known_error": "In our tests of r²SCAN on insulators without moments, the highest optical frequency at Γ, without any longitudinal shift, was typically 1.3% from the measured one (91 crystals) and the entropy at 298 K 1.2% (62), with nine in ten within about 6 and 4%, but one soft polar mode was 30% too low."}, "notes": ["The force constants are from frozen waves at 8 distinct wavevectors, on a superlattice that is at least 12 Å across.", "The LO–TO splitting is from Born charges and ε∞ found by perturbation theory in our DFT code with r²SCAN.", "The optical frequencies at Γ are without the shift of the longitudinal modes.", "The sums over the modes are given whether or not the crystal survives to each temperature, and leave out anharmonicity and thermal expansion.", "The sums also lack the part of the 4f electrons that are held in the core.", "An instability between the calculated wavevectors could be missed, as could a weak one to a uniform strain.", "The Debye temperature is that of a Debye spectrum with the same mean frequency, and can lie far from the usual one, which rests on the sound waves.", "The dispersion's lines are in the reciprocal axes of the conventional cell, and run from Γ up to the wave that doubles the primitive cell. A point with * is interpolated, which is least sure for the lowest branches, and can make a real mode imaginary. At ζ = 0 the longitudinal modes have their shift for that direction.", "Wavevectors q are in the reciprocal axes of the conventional cell.", "Our tests of these vibrations against measurement had no crystal with a partly filled 4f shell in the core.", "The remaining notes are on the crystal's structure and ground state.", "Er is calculated as trivalent, with its 4f electrons held in the core, so their moment and levels are left out. Its PAW file is pslibrary's, regenerated with an added f projector that was set by agreement with VASP.", "The gap in r²SCAN+rVV10 is usually too narrow, but the 4f levels that are left out, above all Pr's and Tb's, can really lie inside a wide gap, and make the real one narrower still."], "values": {"has_imaginary_modes": false, "highest_frequency_cm-1": 589, "optical_frequencies_at_gamma_cm-1": [19, 24, 30, 37, 40, 41, 43, 50, 54, 55, 58, 66, 70, 81, 82, 84, 85, 86, 86, 89, 89, 103, 104, 128, 128, 137, 138, 145, 145, 148, 150, 153, 153, 154, 159, 160, 160, 169, 173, 179, 179, 189, 189, 195, 196, 208, 208, 227, 227, 229, 229, 242, 243, 255, 255, 264, 269, 279, 279, 282, 282, 294, 295, 300, 302, 409, 409, 412, 412, 502, 502, 505, 506, 541, 542, 548, 551, 564, 565, 569, 573], "highest_longitudinal_frequency_at_gamma_cm-1": 589, "frequencies_at_zone_boundary_cm-1": {"q = (0, 0, 1/2)": [12, 12, 15, 15, 32, 32, 34, 34, 40, 40, 48, 48, 57, 57, 68, 68, 81, 81, 85, 85, 89, 89, 91, 91, 104, 104, 128, 128, 137, 137, 145, 145, 150, 150, 153, 153, 159, 159, 160, 160, 174, 174, 179, 179, 189, 189, 195, 195, 208, 208, 227, 227, 229, 229, 243, 243, 255, 255, 269, 269, 279, 279, 282, 282, 295, 295, 303, 303, 409, 409, 412, 412, 502, 502, 506, 506, 541, 541, 552, 552, 566, 566, 575, 575], "q = (0, 1/2, 0)": [33, 33, 36, 36, 48, 48, 54, 54, 59, 59, 61, 61, 62, 62, 67, 67, 73, 73, 80, 80, 82, 82, 85, 85, 136, 136, 138, 138, 139, 139, 139, 139, 147, 147, 147, 147, 158, 158, 160, 160, 182, 182, 183, 183, 204, 204, 204, 204, 220, 220, 221, 221, 239, 239, 239, 239, 258, 258, 259, 259, 284, 284, 284, 284, 287, 287, 288, 288, 406, 406, 406, 406, 517, 517, 520, 520, 543, 543, 543, 543, 560, 560, 564, 564], "q = (0, 1/2, 1/2)": [33, 33, 36, 36, 52, 52, 52, 52, 59, 59, 60, 60, 62, 62, 65, 65, 74, 74, 79, 79, 83, 83, 84, 84, 136, 136, 137, 137, 139, 139, 140, 140, 147, 147, 147, 147, 158, 158, 160, 160, 182, 182, 183, 183, 204, 204, 204, 204, 221, 221, 221, 221, 239, 239, 239, 239, 258, 258, 259, 259, 284, 284, 284, 284, 287, 287, 288, 288, 406, 406, 406, 406, 517, 517, 520, 520, 543, 543, 543, 543, 560, 560, 564, 564], "q = (1/2, 1/2, 0)": [34, 34, 34, 34, 57, 57, 59, 59, 63, 63, 65, 65, 72, 72, 72, 72, 75, 75, 76, 76, 92, 92, 93, 93, 128, 128, 128, 128, 136, 136, 137, 137, 152, 152, 153, 153, 163, 163, 164, 164, 187, 187, 187, 187, 200, 200, 200, 200, 219, 219, 220, 220, 241, 241, 241, 241, 244, 244, 244, 244, 282, 282, 282, 282, 296, 296, 296, 296, 404, 404, 404, 404, 516, 516, 517, 517, 540, 540, 541, 541, 569, 569, 570, 570], "q = (1/2, 1/2, 1/2)": [34, 34, 34, 34, 58, 58, 58, 58, 64, 64, 64, 64, 72, 72, 72, 72, 75, 75, 75, 75, 93, 93, 93, 93, 128, 128, 128, 128, 137, 137, 137, 137, 153, 153, 153, 153, 163, 163, 163, 163, 187, 187, 187, 187, 200, 200, 200, 200, 220, 220, 220, 220, 241, 241, 241, 241, 244, 244, 244, 244, 282, 282, 282, 282, 296, 296, 296, 296, 404, 404, 404, 404, 516, 516, 516, 516, 541, 541, 541, 541, 570, 570, 570, 570], "q = (1/2, 0, 0)": [34, 34, 38, 38, 42, 42, 47, 47, 50, 50, 53, 53, 66, 66, 70, 70, 79, 79, 80, 80, 91, 91, 95, 95, 106, 106, 128, 128, 138, 138, 139, 139, 153, 153, 157, 157, 160, 160, 169, 169, 170, 170, 172, 172, 194, 194, 194, 194, 204, 204, 223, 223, 233, 233, 239, 239, 252, 252, 253, 253, 277, 277, 292, 292, 302, 302, 307, 307, 409, 409, 410, 410, 500, 500, 507, 507, 541, 541, 549, 549, 575, 575, 587, 587], "q = (1/2, 0, 1/2)": [35, 35, 36, 36, 43, 43, 47, 47, 52, 52, 57, 57, 57, 57, 74, 74, 78, 78, 79, 79, 91, 91, 95, 95, 106, 106, 128, 128, 138, 138, 139, 139, 154, 154, 157, 157, 160, 160, 169, 169, 170, 170, 172, 172, 194, 194, 194, 194, 204, 204, 223, 223, 233, 233, 239, 239, 252, 252, 253, 253, 277, 277, 292, 292, 302, 302, 307, 307, 409, 409, 410, 410, 500, 500, 507, 507, 541, 541, 549, 549, 575, 575, 587, 587]}, "dispersion_cm-1": {"(ζ, 0, 0)": {"ζ = 0": [0, 0, 0, 19, 24, 30, 40, 40, 41, 43, 50, 54, 55, 58, 66, 70, 81, 82, 84, 85, 86, 87, 89, 89, 103, 104, 128, 128, 137, 137, 145, 145, 148, 153, 153, 154, 158, 160, 160, 166, 169, 179, 179, 189, 189, 192, 195, 196, 208, 208, 227, 228, 229, 229, 243, 243, 255, 255, 264, 270, 279, 279, 282, 294, 294, 295, 300, 309, 409, 409, 412, 412, 502, 502, 505, 506, 541, 542, 548, 564, 564, 565, 569, 589], "ζ = 1/4*": [22, 26, 30, 35, 36, 37, 40, 44, 51, 53, 54, 54, 56, 60, 67, 69, 78, 81, 82, 82, 83, 84, 96, 97, 104, 105, 127, 127, 136, 137, 142, 143, 150, 153, 155, 155, 159, 162, 164, 165, 170, 176, 177, 179, 193, 194, 194, 197, 207, 207, 225, 225, 233, 234, 239, 240, 248, 253, 258, 262, 276, 280, 293, 294, 296, 297, 307, 310, 408, 408, 411, 411, 501, 501, 506, 506, 541, 541, 550, 553, 569, 574, 579, 589], "ζ = 1/2": [34, 34, 38, 38, 42, 42, 47, 47, 50, 50, 53, 53, 66, 66, 70, 70, 79, 79, 80, 80, 91, 91, 95, 95, 106, 106, 128, 128, 138, 138, 139, 139, 153, 153, 157, 157, 160, 160, 169, 169, 170, 170, 172, 172, 194, 194, 194, 194, 204, 204, 223, 223, 233, 233, 239, 239, 252, 252, 253, 253, 277, 277, 292, 292, 302, 302, 307, 307, 409, 409, 410, 410, 500, 500, 507, 507, 541, 541, 549, 549, 575, 575, 587, 587]}, "(0, ζ, 0)": {"ζ = 0": [0, 0, 0, 19, 24, 30, 37, 40, 41, 43, 50, 55, 55, 58, 66, 70, 81, 82, 84, 85, 86, 86, 89, 89, 104, 119, 128, 128, 137, 142, 145, 146, 148, 150, 153, 153, 154, 159, 160, 163, 169, 173, 179, 182, 189, 193, 195, 196, 208, 210, 227, 227, 229, 236, 242, 243, 255, 259, 264, 269, 279, 282, 282, 284, 294, 296, 300, 302, 409, 409, 412, 412, 502, 505, 506, 525, 541, 546, 548, 551, 564, 565, 570, 573], "ζ = 1/4*": [21, 26, 32, 33, 38, 39, 40, 44, 48, 51, 59, 60, 61, 63, 64, 69, 77, 78, 79, 82, 83, 84, 86, 87, 121, 125, 136, 137, 137, 138, 145, 145, 147, 148, 153, 153, 155, 158, 160, 162, 174, 175, 184, 185, 196, 197, 198, 198, 212, 213, 225, 226, 233, 236, 241, 242, 257, 258, 262, 264, 280, 283, 283, 284, 290, 291, 294, 297, 407, 407, 409, 409, 510, 512, 512, 525, 541, 545, 546, 548, 562, 563, 566, 568], "ζ = 1/2": [33, 33, 36, 36, 48, 48, 54, 54, 59, 59, 61, 61, 62, 62, 67, 67, 73, 73, 80, 80, 82, 82, 85, 85, 136, 136, 138, 138, 139, 139, 139, 139, 147, 147, 147, 147, 158, 158, 160, 160, 182, 182, 183, 183, 204, 204, 204, 204, 220, 220, 221, 221, 239, 239, 239, 239, 258, 258, 259, 259, 284, 284, 284, 284, 287, 287, 288, 288, 406, 406, 406, 406, 517, 517, 520, 520, 543, 543, 543, 543, 560, 560, 564, 564]}, "(0, 0, ζ)": {"ζ = 0": [0, 0, 0, 19, 24, 30, 37, 40, 41, 43, 50, 54, 55, 58, 66, 70, 81, 82, 84, 85, 86, 89, 89, 95, 103, 104, 128, 128, 137, 137, 145, 145, 150, 150, 153, 154, 159, 160, 160, 160, 173, 175, 179, 179, 189, 189, 195, 196, 208, 208, 227, 227, 229, 229, 242, 243, 255, 255, 269, 269, 279, 279, 282, 282, 294, 295, 302, 304, 409, 409, 412, 412, 502, 502, 506, 506, 541, 542, 551, 552, 564, 569, 573, 576], "ζ = 1/4*": [6, 8, 16, 17, 22, 32, 36, 40, 41, 45, 45, 52, 56, 58, 67, 70, 81, 82, 85, 86, 86, 89, 90, 94, 104, 104, 128, 128, 137, 137, 145, 145, 150, 150, 153, 153, 159, 160, 160, 160, 174, 175, 179, 179, 189, 189, 195, 196, 208, 208, 227, 227, 229, 229, 243, 243, 255, 255, 269, 269, 279, 279, 282, 282, 294, 295, 302, 303, 409, 409, 412, 412, 502, 502, 506, 506, 541, 542, 551, 552, 565, 568, 573, 575], "ζ = 1/2": [12, 12, 15, 15, 32, 32, 34, 34, 40, 40, 48, 48, 57, 57, 68, 68, 81, 81, 85, 85, 89, 89, 91, 91, 104, 104, 128, 128, 137, 137, 145, 145, 150, 150, 153, 153, 159, 159, 160, 160, 174, 174, 179, 179, 189, 189, 195, 195, 208, 208, 227, 227, 229, 229, 243, 243, 255, 255, 269, 269, 279, 279, 282, 282, 295, 295, 303, 303, 409, 409, 412, 412, 502, 502, 506, 506, 541, 541, 552, 552, 566, 566, 575, 575]}}, "density_of_states": {"bin_width_cm-1": 40, "percent_of_modes": [6, 16, 7, 14, 12, 9, 8, 8, 0, 0, 5, 0, 5, 5, 5]}, "mean_frequency_cm-1": 221, "mean_frequency_by_element_cm-1": {"Cs": 56, "Er": 99, "Si": 405, "S": 247}, "debye_temperature_of_the_mean_frequency_K": 425, "widest_gap_cm-1": 94, "branch_groups": [{"branches": 24, "range_cm-1": [0, 97], "kinetic_energy_percent": {"Cs": 49, "Er": 36, "S": 13}}, {"branches": 36, "range_cm-1": [103, 270], "kinetic_energy_percent": {"S": 81}}, {"branches": 8, "range_cm-1": [276, 310], "kinetic_energy_percent": {"S": 91}}, {"branches": 4, "range_cm-1": [404, 412], "kinetic_energy_percent": {"S": 100}}, {"branches": 4, "range_cm-1": [500, 525], "kinetic_energy_percent": {"Si": 60, "S": 40}}, {"branches": 8, "range_cm-1": [540, 589], "kinetic_energy_percent": {"Si": 64, "S": 36}}], "zero_point_energy_meV_per_atom": 41.2, "vibrational_free_energy_meV_per_atom": {"50 K": 40, "100 K": 36, "200 K": 17, "298 K": -12, "600 K": -140, "1000 K": -369}, "vibrational_entropy_J_per_K_mol_atoms": {"50 K": 5.0, "100 K": 12.2, "200 K": 23.8, "298 K": 32.2, "600 K": 48.4, "1000 K": 60.9}, "isochoric_heat_capacity_J_per_K_mol_atoms": {"50 K": 7.4, "100 K": 13.7, "200 K": 19.6, "298 K": 22.0, "600 K": 24.1, "1000 K": 24.6}, "isochoric_specific_heat_at_298_K_J_per_g_K": 0.338, "mean_on_site_force_constant_N_per_m": {"Cs": 29, "Er": 128, "Si": 327, "S": 145}, "rms_displacement_along_one_axis_at_298_K_Å": {"Cs": 0.163, "Er": 0.102, "Si": 0.1, "S": 0.111}, "rms_displacement_along_one_axis_at_0_K_Å": {"Cs": 0.051, "Er": 0.036, "Si": 0.048, "S": 0.054}, "rms_displacement_by_axis_at_298_K_Å": {"Cs": {"a": 0.212, "b": 0.139, "c": 0.124}, "Er": {"a": 0.097, "b": 0.1, "c": 0.11}, "Si": {"a": 0.098, "b": 0.095, "c": 0.105}, "S": {"a": 0.11, "b": 0.109, "c": 0.112}}}, "structure": {"cell": {"a": 6.267, "b": 6.633, "c": 17.537}, "sites": [["Cs", "4a", 0.001, 0.0102, 0.0309], ["Er", "4a", 0.2078, 0.5186, 0.7281], ["Si", "4a", 0.2098, 0.0205, 0.3324], ["S", "4a", 0.0571, 0.5155, 0.0955], ["S", "4a", 0.0641, 0.7465, 0.8528], ["S", "4a", 0.1021, 0.2459, 0.8437], ["S", "4a", 0.1055, 0.0769, 0.2196]], "relaxed_in": "r²SCAN+rVV10", "starting_structure": "a measured one from the Crystallography Open Database"}, "ground_state": {"method": "r²SCAN+rVV10", "program": "our DFT code", "energy_above_hull_meV_per_atom": 0, "magnetic_order_without_4f_moments": "none"}, "notes_on_the_results": {"notes": ["The zone's boundary is listed only where a wave doubles the cell. The softest mode there has 40% of its kinetic energy on Er, 30% on S and 23% on Cs, and moves the atoms mostly along a."]}, "run_times": {"this_property": ["Our DFT code, r²SCAN+rVV10 single point, 191 runs: from 21 s (28 atoms, 32 k-points) to 90 s (56 atoms, 16 k-points) on 16 vCPUs, summing to 2.6 h.", "Our DFT code, r²SCAN DFPT permittivity and Born charges with their ground state (28 atoms, 18 k-points, 4×4×4 k-mesh for the field's response in a reduced basis): 6.0 min on 16 vCPUs (AMD EPYC).", "phonopy, phonon spectrum and thermal properties from given force constants (28 atoms): 4 s on 4 vCPUs (AMD EPYC).", "phonopy, phonon density of states from given force constants (28 atoms): 2 s on 4 vCPUs (AMD EPYC).", "phonopy, phonon dispersion from given force constants (28 atoms): 1 s on 4 vCPUs (AMD EPYC).", "Together these used 44 vCPU-hours."]}}